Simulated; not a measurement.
{"formula": "YN", "space_group": "Fm-3m", "property": "an insulator's gap by self-consistent GW, with excitons in the screening", "method": {"name": "QSGW with the vertex, starting from the crystal as relaxed in r²SCAN", "program": "VASP 6.6.1; our DFT code", "as_run": ["QSGW with the vertex, by VASP on top of our DFT code's G₀W₀, on the structure that r²SCAN relaxed in our DFT code, without spin–orbit coupling or phonons. Starting from HSE06, the levels and orbitals are iterated in both G and the screening, first plainly and then with the attraction between electrons and holes in the screening."], "by_quantity": ["band gap, least direct gap: QSGW with the vertex"], "in_general": "Quasiparticle self-consistent GW, with a vertex that adds the attraction between electrons and holes to its screening, and so removes most of plain QSGW's excess. A like method missed measured gaps by 0.3 eV on average over 101 crystals (Großmann and colleagues, 2025). Spin–orbit coupling and phonons, which both narrow gaps, are left out. Our DFT code calculates the first step and VASP the further cycles. Our own scripts extrapolate the first step in plane waves and k-points, add the cycles' change, corrected for their coarse mesh, and interpolate onto denser bands."}, "notes": ["QSGW with the vertex, by VASP on top of our DFT code's G₀W₀, on the structure that r²SCAN relaxed in our DFT code, without spin–orbit coupling or phonons. Starting from HSE06, the levels and orbitals are iterated in both G and the screening, first plainly and then with the attraction between electrons and holes in the screening.", "The attraction between electrons and holes makes the electrons screen more strongly, and that is what narrows the gap."], "values": {"band_gap_by_QSGW_with_the_vertex_in_eV": 1.57, "least_direct_gap_by_QSGW_with_the_vertex_in_eV": 2.02}, "structure": {"cell": {"a": 4.896}, "sites": [["Y", "4a", 0, 0, 0], ["N", "4b", 0.5, 0.5, 0.5]], "relaxed_in": "r²SCAN", "starting_structure": "a measured one from the Crystallography Open Database"}, "notes_on_the_results": {"notes": ["Band gap by QSGW with the vertex: 1.57 eV, indirect, from Γ to X. The least direct gap is 2.02 eV, at X.", "Between the two edge states HSE06 gives a gap of 1.10 eV, one step of GW from it gives 1.42, QSGW gives 1.75 and QSGW with the vertex gives 1.57."], "on_the_method": {"caveats": ["The vertex's step is from 64 k-points, with 7 filled bands and 22 empty ones. The numerical error is about ±0.10 eV, its largest part from the first step's extrapolations."], "uncertainty_of_the_calculation": {"band gap": "0.1 eV"}}}, "run_times": {"this_calculation": ["Our DFT code, G₀W₀@HSE06 quasiparticle energies with their ground state, 2 runs (2 atoms, 75 bands, 100 eV screening cutoff): 30 s (6×6×6 k-mesh) and 83 s (8×8×8 k-mesh) on 4 vCPUs (AMD EPYC).", "Our DFT code, G₀W₀@r²SCAN quasiparticle energies with their ground state, 4 runs (2 atoms, 16 k-points): from 2 s (75 bands, 100 eV screening cutoff) to 37 s (987 bands, 600 eV screening cutoff) on 4 vCPUs (AMD EPYC), summing to 54 s.", "Our DFT code, r²SCAN single point with band energies (2 atoms, 9×9×9 k-mesh, bands at 13 k-points): 1 s on 4 vCPUs (AMD EPYC)."]}}